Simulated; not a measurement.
{"formula": "NiSe4", "space_group": "P2_1/c", "property": "magnetic ground state among collinear orders", "method": {"name": "r²SCAN+rVV10", "program": "dft", "known_error": "On metals of V to Ni other than oxides and halides in our tests, it told rightly whether a magnet has a net moment or is an antiferromagnet in 82 of 96, made strong magnets' net moments 14% too large on average, and gave moments to 13 of 22 that have no magnetic order. Its competing phases and elements may have used any of our builds. Put on one zero, their energies agreed within 0.13 meV per atom in nine of ten, but about one magnetic run in fifty ended in another state."}, "notes": ["The moments are spins alone, and a site's is that within a sphere whose radius is about 0.4 of its atom's shortest bond.", "The polarisation is averaged over about 0.1 eV.", "Moments that are too large can reverse the polarisation's sign, as they do in iron.", "In our tests, without rVV10, r²SCAN made most magnetic metals' net moments too large, a few by over half. A weak moment can be several times too large, and even a large one may not be real.", "Without a U, r²SCAN+rVV10 can turn an insulating sulfide or selenide with moments into a metal, as r²SCAN did GaV₄S₈ in our tests, though most such metals had no gap in HSE06 either."], "caution": "Some of these results are doubtful; see the notes after them.", "values": {"magnetic_order": "ferromagnetic", "kind_of_order_is_decided_in_this_method": true, "net_moment_μB_per_formula_unit": 0.45, "magnetisation_T": 0.049, "site_moments_μB": {"Ni": 0.46}, "spin_polarisation_at_fermi_level_percent": 26, "list_of_orders": [{"order": "parallel spins", "energy_meV_per_magnetic_atom": 0}, {"order": "spins opposed in none of the Ni–Ni pairs at 4.18 Å, none at 4.89 Å and all at 6.45 Å", "energy_meV_per_magnetic_atom": 4.0}, {"order": "spins opposed in 1/4 of the Ni–Ni pairs at 4.18 Å, half at 4.89 Å and none at 6.45 Å", "energy_meV_per_magnetic_atom": 9.7}, {"order": "spins opposed in half of the Ni–Ni pairs at 4.18 Å, none at 4.89 Å and none at 6.45 Å (0.3 μB on Ni)", "energy_meV_per_magnetic_atom": 14.8}]}, "structure": {"cell": {"a": 6.447, "b": 4.896, "c": 6.776, "beta": 92}, "sites": [["Ni", "2a", 0, 0, 0], ["Se", "4e", 0.1866, 0.1835, 0.7246], ["Se", "4e", 0.2805, 0.6867, 0.0348]], "relaxed_in": "r²SCAN+rVV10", "starting_structure": "a calculated one from the Alexandria database"}, "ground_state": {"method": "r²SCAN+rVV10", "program": "dft", "energy_above_hull_meV_per_atom": 77}, "notes_on_the_results": {"notes": ["By their coarse meshes of k-points, the list's energies can be several meV off.", "DFT often gives a metal weak moments that the real one lacks, so this one's may not be real.", "This is the lowest state found from 12 collinear starts. The list's distances and energies, per Ni, are from rougher runs with fewer k-points, on the structure relaxed from parallel spins. With the two compared states relaxed and with the full k-points, the best other state lies 5.3 meV per Ni higher. The list leaves out further states, from +16.6 up."]}}